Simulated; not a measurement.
{"formula": "KZn2(BO3)Cl2", "space_group": "R32", "property": "second-order optical susceptibility", "method": {"name": "r²SCAN perturbation theory to third order, for the electrons at low frequency with the ions held", "program": "The DFT code, with our own scripts for the figures over directions", "known_error": "In our tests on 17 crystals with gaps over 1.5 eV in r²SCAN, a main entry was typically 15% from the one measured with infrared light and at worst 3 times it, in NaNO₂, and small entries were far rougher."}, "notes": ["The response has local fields but no excitons, and keeps r²SCAN's own gap, which is about 4.5 eV on its k-mesh, though a mesh can miss the band edges.", "d is half of χ⁽²⁾, in Voigt's notation with x along a and z along c. Symmetry, and Kleinman's at low frequency, gives the entries that aren't listed, and all change sign in the inverted crystal.", "A powder's d is Kurtz and Perry's root mean square over orientations, which ignores phase matching. The largest d is a size, without its sign.", "Miller's ratio is the powder's d over the cube of the mean linear susceptibility.", "r²SCAN can make the gap of an oxide of Zn far too narrow and the electrons' response too large, as in our tests it made ZnO's d₃₃ three times what Zu et al. (arXiv:2304.14532) measured.", "The remaining notes are on the crystal's structure and ground state.", "The gap in r²SCAN is typically 20 to 30% too narrow, by our tests."], "values": {"powder_d_pm_per_V": 0.42, "largest_d_with_pump_and_harmonic_polarised_alike_pm_per_V": 0.6, "light_polarised_for_that_d": "along a", "d_pm_per_V": {"d11": 0.6}, "refractive_indices_for_light_polarised": {"across c": 1.549, "along c": 1.547}, "miller_ratio_pm_per_V": 0.152}, "structure": {"cell": {"a": 4.948, "c": 26.383}, "sites": [["K", "3a", 0, 0, 0], ["Zn", "6c", 0, 0, 0.1944], ["B", "3b", 0, 0, 0.5], ["O", "9e", 0.2774, 0, 0.5], ["Cl", "6c", 0, 0, 0.2798]], "relaxed_in": "r²SCAN", "starting_structure": "a calculated one from the Materials Project"}, "ground_state": {"method": "r²SCAN", "program": "dft", "energy_above_hull_meV_per_atom": 0, "magnetic_order": "none"}, "run_times": {"this_property": ["r²SCAN DFPT Raman tensors and χ⁽²⁾ with their ground state (9 atoms, 4×4×4 k-mesh, further k-points of its own for the field's response): 33 s on 16 vCPUs (AMD EPYC)."]}}